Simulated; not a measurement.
{"formula": "CuMnTeS", "space_group": "R3m", "property": "phonon spectrum", "method": {"name": "harmonic phonons by finite displacements in r²SCAN", "program": "The DFT code for the forces and phonopy 4.13 for the dynamical matrices, with our own scripts for the force constants, their interpolation and the sums", "known_error": "In our tests on crystals that r²SCAN makes magnetic metals, the highest optical frequency at Γ, without any longitudinal shift, was typically 4% from the measured one and at worst 19% (12 crystals), but it gave a stable ferromagnet (hcp Co) a large imaginary mode in two programs. Those tests had phonopy's usual interpolation, and not this one, which hasn't been tested against measurement. It's least sure for the softest sound waves, which it can make too stiff or too soft, and so for the displacements, above all in layers, chains or molecules."}, "notes": ["The force constants are from frozen waves at 6 distinct wavevectors, on a superlattice that is at least 7 Å across.", "Its magnetic state has less symmetry than its space group, as has any distortion that comes with it, which can split modes, and where it makes two kinds of one named point, the softer is listed.", "The electrons are smeared by 0.15 eV, which weakens any anomaly that comes from the Fermi surface.", "On a superlattice under 10 Å across the displacements may be off by 5% or more, since it has few of the long waves on which they rest.", "The sums over the modes are given whether or not the crystal survives to each temperature, and leave out anharmonicity, thermal expansion, the electrons' part and the spins' part.", "The k-points can move a metal's low modes far: in our tests a denser mesh raised one by half in one metal, and made a large imaginary one real in another.", "An instability that the Fermi surface causes between the calculated wavevectors could be missed, as could a weak one to a uniform strain.", "The Debye temperature is that of a Debye spectrum with the same mean frequency, and can lie far from the usual one, which rests on the sound waves.", "Wavevectors q are in the reciprocal axes of the conventional cell.", "The values leave out spin–orbit coupling.", "The remaining notes are on the crystal's structure and ground state.", "A non-collinear magnetic order, of which none was calculated, may be lower.", "Without a U, r²SCAN can turn an insulating sulfide or selenide with moments into a metal, as r²SCAN did GaV₄S₈ in our tests, though most such metals had no gap in HSE06 either.", "r²SCAN can give a metal moments that are too large, or that the real one lacks, and can choose the wrong order."], "caution": "The crystal's structure or ground state is in some doubt; see the notes after the results.", "values": {"has_imaginary_modes": false, "highest_frequency_cm-1": 314, "optical_frequencies_at_gamma_cm-1": [53, 54, 155, 174, 178, 179, 281, 297, 299], "frequencies_at_zone_boundary_cm-1": {"q = (0, 0, 3/2)": [30, 31, 45, 46, 81, 114, 174, 179, 186, 280, 296, 299], "q = (0, 1/2, 1)": [45, 47, 62, 73, 136, 158, 177, 178, 198, 285, 299, 301], "q = (1/2, 0, 1/2)": [52, 61, 73, 78, 135, 145, 175, 177, 198, 285, 299, 304]}, "dispersion_cm-1": {"(ζ, 0, 0)": {"ζ = 0": [0, 0, 0, 53, 54, 155, 174, 178, 179, 281, 297, 299], "ζ = 3/8*": [48, 50, 71, 75, 125, 156, 174, 178, 191, 283, 299, 303], "ζ = 3/4*": [44, 48, 64, 68, 114, 138, 174, 178, 185, 281, 298, 302], "ζ = 9/8*": [28, 39, 51, 56, 84, 132, 174, 179, 185, 280, 297, 300], "ζ = 3/2": [45, 47, 62, 73, 136, 158, 177, 178, 198, 285, 299, 301]}, "(ζ, ζ, 0)": {"ζ = 0": [0, 0, 0, 53, 54, 155, 174, 178, 179, 281, 297, 299], "ζ = 1/6*": [35, 51, 70, 77, 111, 160, 168, 177, 184, 281, 297, 304], "ζ = 1/4*": [47, 63, 72, 100, 129, 153, 173, 179, 191, 282, 293, 310], "ζ = 1/3*": [54, 61, 72, 111, 142, 144, 174, 179, 195, 280, 290, 314], "ζ = 1/2": [46, 48, 63, 75, 141, 160, 172, 178, 204, 283, 293, 306]}, "(0, 0, ζ)": {"ζ = 0": [0, 0, 0, 53, 54, 155, 174, 178, 179, 281, 297, 299], "ζ = 3/8*": [10, 10, 24, 52, 53, 150, 174, 179, 180, 281, 297, 299], "ζ = 3/4*": [19, 19, 48, 50, 50, 139, 174, 179, 183, 280, 297, 299], "ζ = 9/8*": [27, 27, 47, 47, 69, 124, 174, 179, 186, 280, 296, 299], "ζ = 3/2": [30, 31, 45, 46, 81, 114, 174, 179, 186, 280, 296, 299]}}, "density_of_states": {"bin_width_cm-1": 20, "percent_of_modes": [0, 3, 15, 12, 3, 3, 6, 8, 17, 8, 1, 0, 0, 1, 16, 8]}, "mean_frequency_cm-1": 161, "mean_frequency_by_element_cm-1": {"Cu": 138, "Mn": 156, "Te": 107, "S": 244}, "debye_temperature_of_the_mean_frequency_K": 309, "widest_gap_cm-1": 75, "branch_groups": [{"branches": 9, "range_cm-1": [0, 204], "kinetic_energy_percent": {"Te": 33, "Cu": 31, "Mn": 27}}, {"branches": 3, "range_cm-1": [279, 314], "kinetic_energy_percent": {"S": 75, "Mn": 19}}], "zero_point_energy_meV_per_atom": 30.0, "vibrational_free_energy_meV_per_atom": {"50 K": 29, "100 K": 24, "200 K": 1, "298 K": -32, "600 K": -177, "1000 K": -428}, "vibrational_entropy_J_per_K_mol_atoms": {"50 K": 5.9, "100 K": 14.5, "200 K": 27.9, "298 K": 36.9, "600 K": 53.8, "1000 K": 66.4}, "isochoric_heat_capacity_J_per_K_mol_atoms": {"50 K": 8.9, "100 K": 16.2, "200 K": 21.8, "298 K": 23.4, "600 K": 24.5, "1000 K": 24.8}, "isochoric_specific_heat_at_298_K_J_per_g_K": 0.337, "mean_on_site_force_constant_N_per_m": {"Cu": 87, "Mn": 101, "Te": 111, "S": 127}, "rms_displacement_along_one_axis_at_298_K_Å": {"Cu": 0.136, "Mn": 0.129, "Te": 0.121, "S": 0.121}, "rms_displacement_along_one_axis_at_0_K_Å": {"Cu": 0.052, "Mn": 0.053, "Te": 0.042, "S": 0.055}, "rms_displacement_by_axis_at_298_K_Å": {"Cu": {"c": 0.135, "perpendicular to c": 0.136}, "Mn": {"c": 0.137, "perpendicular to c": 0.124}, "Te": {"c": 0.122, "perpendicular to c": 0.12}, "S": {"c": 0.125, "perpendicular to c": 0.118}}}, "structure": {"cell": {"a": 3.969, "c": 20.346}, "sites": [["Cu", "3a", 0, 0, 0], ["Mn", "3a", 0, 0, 0.4779], ["Te", "3a", 0, 0, 0.6132], ["S", "3a", 0, 0, 0.1112]], "relaxed_in": "r²SCAN", "starting_structure": "a calculated one from the Alexandria database"}, "ground_state": {"method": "r²SCAN", "program": "dft", "energy_above_hull_meV_per_atom": 77, "magnetic_order": "antiferromagnetic"}, "notes_on_the_results": {"notes": ["For the interpolation, each force constant is shared among its pair's periodic images, with weights that fall as the seventh power of their distance, and the shares are then adjusted to meet Born and Huang's conditions of rotational invariance and zero stress. That leaves the modes at the superlattice's own wavevectors as they were calculated.", "The zone's boundary is listed only where a wave doubles the cell. The softest mode there has 64% of its kinetic energy on Te and 35% on Cu, and moves the atoms mostly perpendicular to c.", "The forces are those of its calculated antiferromagnetic order at 0 K.", "The dispersion's lines are in the reciprocal axes of the conventional cell, and run from Γ up to the wave that doubles the primitive cell. A point with * is interpolated, which is least sure for the lowest branches, and can make a real mode imaginary, or an imaginary one real. On a superlattice under 10 Å across, a low mode with * can be off by half or more, as one was in our test of HfVGe. The moments make some equivalent directions unlike. Each line is only one of those, and its indices don't say which.", "The remaining notes are on the crystal's structure and ground state.", "In its magnetic order, a distortion strains the crystal by up to 1.5% and shifts atoms by up to 0.01 Å, which is averaged out in the structure that is given."]}, "run_times": {"this_property": ["r²SCAN single point, 65 runs (spin-polarised): from 26 s (8 atoms, 768 k-points) to 3.8 min (16 atoms, 384 k-points) on 16 vCPUs, summing to 2.1 h.", "phonopy, phonon spectrum and thermal properties from given force constants (4 atoms): 1 s on 4 vCPUs (Intel Xeon).", "phonopy, phonon spectrum and thermal properties from given force constants (4 atoms): 1 s on 1 vCPU (Intel Xeon).", "phonopy, phonon density of states from given force constants (4 atoms): 1 s on 1 vCPU (Intel Xeon).", "phonopy, phonon dispersion from given force constants (4 atoms): 1 s on 1 vCPU (Intel Xeon).", "Together these used 34 vCPU-hours."]}}